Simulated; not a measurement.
{"formula": "LaSbO4", "space_group": "P2_1/c", "property": "surface energy and band edges", "of": {"face": "(0 0 1)", "termination": "O, with LaO at 0.27 Å beneath it as cut"}, "method": {"name": "r²SCAN on a slab, with HSE06 for the band edges that are marked so", "program": "our DFT code", "known_error": "In our tests on ten faces, ionisation energies were on average 0.4 eV off in HSE06 and 0.8 in r²SCAN, and up to 1.1 and 1.7 too low (MgO), and seven faces' affinities 0.3 and 0.4 eV off on average, and up to 0.9 and 1.2; the surface energy is untested."}, "notes": ["The band edges are the crystal's own, and leave out the face's states in the gap.", "The cut breaks 14.5 La–O (2.46 to 2.49 Å) bonds per nm², for the two new faces together.", "The slab is bare and stoichiometric. A learned potential (PET-OMat) chose its cut and starting positions, from which r²SCAN relaxed it, with its middle held. A reconstruction may have been missed.", "The values leave out spin–orbit coupling.", "The remaining notes are on the crystal's structure and ground state.", "The gap in r²SCAN is typically 20 to 30% too narrow, by our tests."], "caution": "The crystal's structure or ground state is in some doubt; see the notes after the results.", "structure": {"cell": {"a": 5.421, "b": 5.095, "c": 13.672, "beta": 109.52}, "sites": [["La", "4e", 0.1553, 0.1994, 0.1638], ["Sb", "4e", 0.4189, 0.2485, 0.4306], ["O", "4e", 0.0877, 0.1244, 0.333], ["O", "4e", 0.2563, 0.5638, 0.4722], ["O", "4e", 0.3632, 0.0714, 0.5552], ["O", "4e", 0.4948, 0.1045, 0.8136]], "relaxed_in": "r²SCAN", "starting_structure": "a calculated one from the Materials Project", "slab": {"atoms": 48, "thickness_A": 25.8, "surface_cell": {"a": 5.09, "b": 5.42, "gamma": 90.0}}}, "values": {"surface_energy_J_per_m2": 0.99, "ionisation_energy_eV": 6.05, "electron_affinity_eV": 2.16, "ionisation_energy_hse06_eV": 6.79, "electron_affinity_hse06_eV": 1.83, "gap_at_face_eV": 3.57, "filled_surface_states_above_valence_top_eV": 0.32, "tensile_surface_stress_averaged_over_directions_N_per_m": 2.0, "outer_atoms_move_out_from_slab_middle_A": {"O": -0.01}}, "ground_state": {"method": "r²SCAN", "program": "our DFT code", "energy_above_hull_meV_per_atom": 0, "magnetic_order": "none"}, "notes_on_the_results": {"notes": ["The remaining notes are on the crystal's structure and ground state.", "Only estimates put some other structures of this formula higher, so one may still be lower. They rest partly on a stored DFT result in ABINIT's r²SCAN, shifted by a fit to the scale of our DFT code's r²SCAN, and partly on a structure that a learned potential relaxed, and DFT didn't."]}, "run_times": {"this_property": ["The learned potential PET-OMat, first guess at the structure, which DFT may not use (24 atoms): 15 s on 4 vCPUs (AMD EPYC).", "The learned potential PET-OMat, screening and relaxations of candidate slabs, 3 runs (at most 128 atoms): from 61 s (1 face) to 9.5 min (13 faces) on 16 vCPUs, summing to 14 min.", "Our DFT code, r²SCAN relaxation in a fixed cell, 7 runs (cell with vacuum): from 17 s (24 atoms, 12 k-points, 7 steps) to 97 s (120 atoms, 6 k-points, 6 steps) on 16 vCPUs (AMD EPYC), summing to 6.7 min.", "Our DFT code, r²SCAN single point, 8 runs (cell with vacuum): from 18 s (72 atoms, 2 k-points) to 58 s (120 atoms, 6 k-points) on 16 vCPUs (AMD EPYC), summing to 4.3 min.", "Our DFT code, r²SCAN single point, 5 runs (24 atoms): from 16 s (40 k-points) to 25 s (16 k-points, cell with vacuum) on 4 vCPUs (AMD EPYC), summing to 97 s.", "Our DFT code, r²SCAN single point with band energies, 3 runs (cell with vacuum): from 54 s (48 atoms, 16 k-points, bands at 28 k-points) to 2.9 min (120 atoms, 6 k-points, bands at 17 k-points) on 16 vCPUs (AMD EPYC), summing to 5.8 min.", "Our DFT code, r²SCAN single point with band energies (24 atoms, 18 k-points, bands at 1 k-point): 12 s on 4 vCPUs (AMD EPYC).", "Our DFT code, HSE06 single point (24 atoms, 18 k-points): 17 s on 16 vCPUs (AMD EPYC).", "Our DFT code, HSE06 single point, 3 runs (cell with vacuum): from 24 s (24 atoms, 9 k-points) to 1.7 min (72 atoms, 3 k-points) on 16 vCPUs (AMD EPYC), summing to 3.6 min.", "Together these used 9.4 vCPU-hours.", "These runs were for 4 cuts of its faces together."]}}